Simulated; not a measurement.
{"formula": "C13H17FO2", "space_group": "C2", "property": "Bader charges", "method": {"name": "r²SCAN+rVV10, with Bader's analysis of the density", "program": "our DFT code", "known_error": "In our tests on over 100 crystals, our DFT code's and VASP's mean charges of an element differed by 0.01 e in the median, and by about 0.3 e at most, in perchlorates, where our DFT code's match a calculation with all the electrons."}, "notes": ["Sites are numbered by element in the order of the structure's list, and are given only where an element's atoms differ by 0.05 e or more.", "A Bader charge is not an oxidation state: in a salt it's usually smaller, and in an alloy it also counts how the atoms share the space.", "Our own script averages the atoms' charges, and gives any maximum of the density on a bond between two like atoms of a non-metal or metalloid to those atoms.", "The remaining notes are on the crystal's structure and ground state.", "In a crystal of molecules, the gap in r²SCAN+rVV10 was typically 35 to 45% narrower than by G₀W₀ in our tests."], "structure": {"cell": {"a": 16.561, "b": 5.742, "c": 12.509, "beta": 102.43}, "sites": [["C", "4c", 0.0381, 0, 0.3819], ["C", "4c", 0.0591, 0.9649, 0.1896], ["C", "4c", 0.096, 0.913, 0.3103], ["C", "4c", 0.1095, 0.6518, 0.3268], ["C", "4c", 0.1142, 0.3356, 0.9095], ["C", "4c", 0.1238, 0.369, 0.8029], ["C", "4c", 0.1396, 0.5108, 0.985], ["C", "4c", 0.158, 0.5747, 0.7729], ["C", "4c", 0.1754, 0.0503, 0.3414], ["C", "4c", 0.1692, 0.605, 0.6571], ["C", "4c", 0.1749, 0.7154, 0.9589], ["C", "4c", 0.184, 0.7462, 0.8517], ["C", "4c", 0.2411, 0.4545, 0.6404], ["H", "4c", 0.0006, 0.8712, 0.1633], ["H", "4c", 0.0225, 0.9167, 0.6417], ["H", "4c", 0.0292, 0.1886, 0.3744], ["H", "4c", 0.0476, 0.1511, 0.1766], ["H", "4c", 0.0499, 0.5621, 0.3063], ["H", "4c", 0.0637, 0.9608, 0.4679], ["H", "4c", 0.0878, 0.1774, 0.9342], ["H", "4c", 0.1008, 0.9088, 0.1379], ["H", "4c", 0.1043, 0.2329, 0.7426], ["H", "4c", 0.113, 0.5407, 0.6004], ["H", "4c", 0.1391, 0.6099, 0.4114], ["H", "4c", 0.1481, 0.5839, 0.2735], ["H", "4c", 0.1691, 0.2332, 0.3186], ["H", "4c", 0.1952, 0.8469, 0.021], ["H", "4c", 0.1985, 0.8579, 0.567], ["H", "4c", 0.2111, 0.905, 0.8287], ["H", "4c", 0.2323, 0.2679, 0.6478], ["O", "4c", 0.182, 0.842, 0.6371], ["O", "4c", 0.2247, 0.0202, 0.4516], ["F", "4c", 0.1301, 0.4785, 0.0885]], "relaxed_in": "r²SCAN+rVV10", "starting_structure": "a measured one from the Crystallography Open Database"}, "values": {"mean_charges_e": {"C": 0.13, "H": 0.07, "O": -1.09, "F": -0.7}, "charges_of_unlike_sites_e": {"C1": -0.03, "C2": -0.03, "C3": 0.11, "C4": -0.03, "C5": 0.01, "C6": -0.04, "C7": 0.46, "C8": -0.03, "C9": 0.34, "C10": 0.59, "C11": -0.01, "C12": -0.02, "C13": 0.36, "H1": 0.01, "H2": 0.02, "H3": -0.01, "H4": 0.01, "H5": 0.0, "H6": 0.02, "H7": 0.08, "H8": 0.01, "H9": 0.07, "H10": 0.01, "H11": 0.01, "H12": 0.02, "H13": 0.07, "H14": 0.08, "H15": 0.62, "H16": 0.09, "H17": 0.09, "O1": -1.18, "O2": -1.01}, "mean_basin_volumes_Å3": {"C": 9.4, "H": 6.4, "O": 14.7, "F": 16.2}}, "ground_state": {"method": "r²SCAN+rVV10", "program": "our DFT code", "energy_above_hull_meV_per_atom": 185, "magnetic_order": "none"}, "notes_on_the_results": {"notes": ["The basins leave out 4% of the cell, where the density is under 0.001 electrons per bohr³.", "The remaining notes are on the crystal's structure and ground state.", "Its volume ends 7% smaller than in the measured structure from which it began. The calculation leaves out thermal and zero-point expansion."]}, "run_times": {"this_property": ["Our DFT code, r²SCAN+rVV10 single point with Bader charges (66 atoms, 80 k-points): 58 s on 16 vCPUs (Intel Xeon)."]}}